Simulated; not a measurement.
{"formula": "Ti4Cr3Mn5", "space_group": "Amm2", "property": "plasma frequency and Fermi velocity", "method": {"name": "r²SCAN", "program": "The DFT code and BoltzTraP2 26.3.1", "known_error": "In our tests on 28 metals, its plasma frequencies missed the measured ones by 13% in the median and were mostly too high, most of all in the magnets Fe and FeSn, at 1.7 and 2.6 times the measured."}, "notes": ["BoltzTraP2 interpolated the bands from 287 irreducible k-points. The sums over the Fermi surface are at 300 K, without spin–orbit coupling. The plasma frequency is Drude's, unscreened. All electrons are taken to have one mean free path λ, which isn't calculated. Correlations that make electrons heavier are left out.", "These are the figures of the magnetic order that is given, and can change much with that order.", "The remaining notes are on the crystal's structure and ground state.", "r²SCAN puts the magnetic metals Cr, Fe and Co too low in energy beside many of their compounds, so one that has been made can seem unstable, most of all where that element is among its competing phases.", "r²SCAN can give a metal moments that are too large, or that the real one lacks, and can choose the wrong order."], "values": {"plasma_frequency_eV": 1.5, "rms_fermi_velocity_1e5_m_per_s": 1.38, "resistivity_times_mean_free_path_1e-16_ohm_m2": 32.5, "lowest_plasma_frequency_eV": 1.19, "highest_plasma_frequency_eV": 1.77, "resistivity_times_mean_free_path_along_best_axis_1e-16_ohm_m2": 24.8, "resistivity_times_mean_free_path_along_worst_axis_1e-16_ohm_m2": 47.6}, "structure": {"cell": {"a": 7.775, "b": 5.026, "c": 8.526}, "sites": [["Ti", "4c", 0.1826, 0, 0], ["Ti", "4c", 0.314, 0, 0.32], ["Cr", "2a", 0, 0, 0.4829], ["Cr", "4c", 0.2502, 0, 0.6606], ["Mn", "2b", 0.5, 0, 0.8339], ["Mn", "4d", 0, 0.2463, 0.2464], ["Mn", "4e", 0.5, 0.2462, 0.0717]], "relaxed_in": "r²SCAN", "starting_structure": "a guess, made by putting other elements into another crystal's structure, and relaxing or resizing it with learned potentials"}, "ground_state": {"method": "r²SCAN", "program": "dft", "energy_above_hull_meV_per_atom": 37, "magnetic_order": "antiferromagnetic"}, "notes_on_the_results": {"notes": ["The plasma frequency is 1.77 eV along b, 1.49 along a and 1.19 along c, with a root mean square of 1.50. On their own k-mesh, these sums have 0.63 states per eV and atom at the Fermi level.", "The resistivity times λ is 24.8 × 10⁻¹⁶ Ω m² along b, 32.5 along a and 47.6 along c, with a harmonic mean of 32.5.", "The remaining notes are on the crystal's structure and ground state.", "Against the structure on which the magnetic orders were first compared, the lowest one's relaxation shifts atoms by up to 0.10 Å."]}, "run_times": {"this_property": ["r²SCAN single point with band energies, 7 runs (24 atoms, 280 k-points, spin-polarised): from 75 s (bands at 52 k-points) to 3.5 min (bands at 287 k-points) on 16 vCPUs (AMD EPYC), summing to 18 min.", "BoltzTraP2, band interpolation and Boltzmann transport, 3 runs (24 atoms, 28 bands): from 7 s (52 irreducible k-points) to 9 s (287 irreducible k-points) on 4 vCPUs (AMD EPYC), summing to 24 s.", "Together these used 4.9 vCPU-hours."]}}